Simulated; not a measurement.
{"series": "The residual resistivity of Mo3Al (A15) with vacancies on sites of Mo", "what_changes": "their number", "about": "These values are gathered from the members' own records, and the series may have further members that aren't given here. A pair of members is compared in the methods that have both. The methods disagree on it if two put it in opposite orders, each by more than any stated margin, and it's otherwise too close to tell if one is within that margin. Signs are counted likewise. A percentage is null where the mean size is within the margin. Agreement between methods doesn't show that they're right.", "quantities": [{"quantity": "the residual resistivity, in µΩ·cm", "methods_and_checks": ["The Kubo–Greenwood formula on plane-wave DFT in VASP, with our own extrapolation from an added scattering rate η to none, in three random supercells of about 200 sites, with their atoms at rest after relaxations by a learned potential and then PBEsol. The cells' scatter leaves a value unsure by several per cent or more, in all the methods alike, so close members' order is unsure. We didn't calculate whether a crystal would hold so much disorder. We compared about 680 of our results with about 3 defects for each 100 sites, in PBEsol, with the dilute limit by another method and program, which they needn't match exactly. In hosts with ample carriers, about 530 defects with no spin gave a median of 0.99 times that limit, with four fifths between 0.78 and 1.22 times, and all between 0.3 and 2.5. Another 70 weak scatterers, whose limit is under 5 µΩ·cm, gave 0.8 to 2.3 times, and 34 that were run with spin 0.2 to 1.9. In semimetals and other hosts with few carriers, 46 gave 0.1 to 3.3 times. That leaves out the cases that we call unresolved and ten whose guests lay in another place, and no larger amount was compared. The functionals share these errors, so their spread is no bound on them. This method narrowly passed its lab check on crystals. r²SCAN (or PBEsol, for three with moments) was off by a factor of 1.32 on average, where our limit for passing is 1.35, against the measured residual resistivities of 21 crystals with 2 to 26% of vacancies or solutes. It gave 0.6 to 1.3 times the measured value, but 3.5 times for one nitride whose perfect crystal is unstable. It put in the right order all ten pairs that differ only in amount, and whose measured values differ by over 20%. None had interstitials or exchanged atoms, and none was of NiAl, TiN, Ru, Mo, Rh or Ir."], "members": [{"member": "3.1 for each 100 of all its sites, which is 4% of its Mo sites", "r²SCAN": 136.0, "PBEsol": 134.0, "LDA": 134.0}, {"member": "6.2 for each 100 of all its sites, which is 8% of its Mo sites", "r²SCAN": 156.0, "PBEsol": 152.0, "LDA": 151.0}, {"member": "12.0 for each 100 of all its sites, which is 16% of its Mo sites", "r²SCAN": 161.0, "PBEsol": 155.0, "LDA": 153.0}], "agreement": {"margin": 2.0, "all methods": {"on_each_member's_sign": {"agree": 3, "disagree": 0}, "on_each_pair's_order": {"agree": 2, "disagree": 0, "too_close_to_tell": 1}}, "PBEsol against r²SCAN": {"on_each_member's_sign": {"agree": 3, "disagree": 0}, "on_each_pair's_order": {"agree": 3, "disagree": 0}, "mean_difference": -4.0, "mean_absolute_difference_as_percent_of_the_mean_size": 2.6, "mean_absolute_difference_in_changes_between_members_as_percent_of_their_mean_size": 16.0}, "LDA against r²SCAN": {"on_each_member's_sign": {"agree": 3, "disagree": 0}, "on_each_pair's_order": {"agree": 2, "disagree": 0, "too_close_to_tell": 1}, "mean_difference": -5.0, "mean_absolute_difference_as_percent_of_the_mean_size": 3.3, "mean_absolute_difference_in_changes_between_members_as_percent_of_their_mean_size": 24.0}}}]}